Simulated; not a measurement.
{"material": "amorphous SiO₂/largely crystalline HfO₂ with an oxide layer of 75% P and 25% Ba", "family": "dipole layers between amorphous silica and largely crystalline hafnia", "design": {"dopant": "P", "codopant": "Ba", "share": 25}, "added_cations_1e14_per_cm2": {"Ba": 1.81, "P": 5.44}, "method": "Learned potentials made this structure. NEP89 quenched the two films, and PET-MAD relaxed them, and then, with every mass set to 25 u, melted the middle of the stack at 5000 K, held it at 3200 K for 4.5 ps, cooled it to 1400 K in 9 ps and then to 100 K, and relaxed it. r²SCAN at 500 eV (PAW, Γ point, dipole correction) then relaxed it for up to 12 steps, towards 0.12 eV/Å. Atoms tagged 0 stayed where the potentials put them, and those tagged 2 moved as one body. The undoped stacks' and crystalline oxides' values were calculated beforehand in the DFT code, with the same PAW files. A threshold shift is the vacuum step of a blank, which is the same stack with a layer of HfO₂, less this stack's. In trials with P alone, no chain of bonds joined the silica to the hafnia in 3 of 16 cells. The shift of such a cell is that of two separate faces with the oxide between them, and not of a bonded gate stack.", "check_against_measurements": "This method missed its check: for six elements, differences between mean shifts were 0.32 V off, where 0.25 was allowed and predicting no change gives 0.44. That supports a large change's direction, and not its size. The other quantities are unchecked. No measured shift was compared for Ba. No measured shift was compared for P.", "limits": "There is no silicon channel, gate metal or fixed charge, and the layer was put at the interface by hand. The potentials have no explicit long-range electrostatics. PET-MAD's energies favour large dipoles more than r²SCAN's do, so it probably exaggerates differences between layers. The slab's free faces can set its gap. The melt's height is fixed by an assumed volume for each oxide, which the added thickness mostly repeats.", "note": "This is one small glass. Its step scatters from glass to glass by 0.6 to 1.2 V, depending on the layer, so only the mean of many is a prediction. A state's shares are as the DFT code divides it among the atoms, and another division would give other shares.", "zero_of_the_shifts": "The blank only adds HfO₂ to HfO₂, which should shift nothing, yet its vacuum step lies 0.26 ± 0.05 V from that of the stack with no layer, for an unknown cause. So the zero of these shifts is unsure by about that much, and those from the blank were mostly more negative than the measured ones.", "threshold_shift_of_all_cells_V": {"mean": -0.817, "standard_error": 0.097, "cells": 127, "mean_from_the_stack_with_no_layer": -0.553}, "r2SCAN": {"vacuum_step_hafnia_less_silica_eV": 0.066, "slab_gap_eV": 3.947, "highest_filled_state_shares": {"O": 0.96, "Si": 0.0, "Hf": 0.04, "P": 0.0, "Ba": 0.0}, "lowest_empty_state_shares": {"O": 0.62, "Si": 0.37, "Hf": 0.0, "P": 0.0, "Ba": 0.01}, "threshold_shift_V": -1.684, "largest_force_left_eV_per_angstrom": 0.443, "dopants": {"Ba": {"effective_coordination_number": 4.76, "oxygen_bond_angstrom": 2.636, "share_of_its_oxygens_on_Si": 0.22, "share_of_its_oxygens_on_Hf": 0.78}, "P": {"effective_coordination_number": 3.92, "oxygen_bond_angstrom": 1.537, "share_of_its_oxygens_on_Si": 0.22, "share_of_its_oxygens_on_Hf": 0.65}}, "Si_O_Si_bridges": 43, "oxygens_on_one_Si": 10, "O_O_bonds": 0}, "structure_from_the_learned_potentials": {"cell_angstrom": [10.5, 10.5, 30.0], "elements": "O O O O O O Si Si O Si Si O Si Si O O O Si O O O O O Si O Si O O O O O O Si O O Si Si Si O Si O O O O Si O O O Si O O Si Si Si O Si O O O Si O Si O O O Si O O O Si O O O Hf O Hf O O Hf O O O O O Hf Hf O O O O O O Hf O Hf O O O O Hf O O O O O O Hf Hf Hf Hf O O Hf O O O Hf Hf O O O Hf O O O Hf Hf Hf O Hf O O O Hf Hf O O Hf O O O O O Hf O O O P O P Ba P Ba O O P O P O O O O O O O O O P O", "tags": "0100101101011100000011111000011001011101100101010000111000100011111111112112211222121222121121121111222111121211222221222121222221211211121121111111111111111111111111111", "positions_angstrom": [[6.141, 8.973, 7.322], [6.285, 5.101, 15.111], [9.391, 1.949, 9.081], [10.166, 5.298, 6.275], [0.844, 7.715, 9.882], [6.963, 2.756, 8.434], [8.387, 3.216, 9.194], [8.241, 0.735, 12.564], [1.742, 6.793, 5.503], [4.375, 8.805, 10.518], [8.683, 5.002, 6.882], [8.914, 0.366, 11.139], [9.694, 4.436, 11.709], [3.874, 9.438, 14.758], [5.403, 3.307, 6.476], [3.148, 7.397, 7.68], [1.824, 9.548, 8.004], [3.17, 6.574, 6.276], [3.683, 3.306, 8.454], [4.172, 9.455, 9.071], [4.618, 1.221, 12.968], [5.354, 2.809, 15.593], [8.912, 7.45, 11.172], [3.772, 3.309, 10.139], [4.545, 7.239, 10.236], [0.199, 6.823, 6.026], [8.494, 9.266, 6.598], [4.538, 7.1, 5.547], [6.724, 8.22, 5.026], [4.136, 4.818, 10.582], [2.174, 2.481, 13.66], [7.877, 6.436, 6.66], [0.592, 8.653, 8.592], [1.335, 0.606, 12.03], [10.077, 9.801, 9.075], [9.034, 0.413, 9.545], [0.049, 7.317, 11.229], [6.293, 8.921, 12.748], [7.638, 0.006, 8.836], [7.723, 6.468, 11.783], [5.715, 9.31, 11.278], [3.407, 5.007, 6.527], [8.854, 4.558, 8.455], [7.657, 3.036, 14.698], [5.357, 8.448, 5.964], [8.55, 5.283, 12.581], [4.016, 9.436, 6.307], [2.548, 8.519, 17.567], [8.147, 7.855, 5.816], [7.968, 3.675, 6.196], [6.979, 1.038, 6.488], [7.304, 10.127, 7.309], [1.881, 9.594, 12.391], [5.234, 5.831, 9.935], [2.852, 6.101, 16.795], [4.506, 4.257, 7.443], [0.11, 7.644, 7.428], [5.345, 5.358, 8.356], [6.825, 7.382, 12.773], [3.329, 9.028, 7.755], [9.567, 7.525, 5.048], [6.842, 2.643, 6.824], [8.613, 3.703, 10.72], [5.684, 3.544, 13.186], [3.063, 9.125, 11.41], [7.224, 5.511, 16.503], [2.47, 2.736, 10.924], [0.181, 3.2, 12.133], [6.718, 5.862, 10.631], [1.507, 2.239, 12.16], [0.674, 8.428, 12.335], [9.238, 1.217, 13.666], [10.272, 3.536, 24.972], [1.513, 6.485, 20.804], [5.261, 9.526, 19.453], [10.27, 10.227, 23.447], [5.021, 9.108, 23.159], [6.383, 2.406, 20.73], [6.544, 8.342, 18.29], [5.02, 6.386, 22.96], [5.021, 3.857, 23.15], [6.768, 3.537, 24.969], [3.002, 4.892, 21.16], [8.52, 9.112, 23.154], [5.115, 0.848, 20.76], [6.77, 4.975, 23.44], [10.273, 6.343, 24.912], [10.268, 1.093, 24.923], [8.396, 2.985, 19.547], [1.519, 9.107, 23.155], [6.532, 4.676, 17.689], [3.511, 2.41, 21.22], [1.52, 7.634, 24.544], [3.854, 1.017, 18.796], [6.742, 4.101, 19.586], [8.521, 3.862, 23.158], [10.043, 8.797, 17.627], [6.872, 0.025, 21.368], [1.934, 3.117, 19.645], [4.34, 1.679, 16.984], [5.028, 1.136, 22.963], [8.52, 6.389, 22.957], [3.267, 8.783, 24.974], [8.369, 0.392, 19.038], [4.456, 3.867, 19.359], [0.596, 1.593, 15.5], [3.192, 9.411, 19.322], [1.52, 2.388, 24.548], [10.264, 3.975, 19.508], [5.02, 7.636, 24.546], [8.716, 5.412, 19.209], [10.23, 5.217, 21.359], [10.272, 4.973, 23.44], [3.271, 6.34, 24.916], [1.525, 6.384, 22.958], [10.269, 8.784, 24.971], [3.27, 10.221, 23.446], [9.924, 9.317, 19.454], [6.77, 6.343, 24.915], [6.771, 8.785, 24.972], [8.521, 1.141, 22.963], [1.496, 1.29, 20.85], [1.522, 3.854, 23.154], [5.126, 9.133, 13.811], [3.272, 3.534, 24.971], [3.271, 4.973, 23.441], [8.52, 7.639, 24.542], [5.022, 2.389, 24.545], [3.273, 1.092, 24.915], [8.389, 1.467, 20.915], [1.516, 1.134, 22.965], [2.841, 7.805, 20.333], [10.378, 7.736, 20.594], [6.771, 10.227, 23.447], [9.451, 3.076, 15.873], [10.06, 0.022, 21.265], [1.297, 10.36, 19.406], [8.521, 2.389, 24.549], [3.25, 10.418, 21.258], [7.166, 9.874, 17.127], [6.775, 1.094, 24.923], [2.76, 2.675, 16.117], [6.933, 5.312, 21.173], [8.615, 6.514, 20.822], [0.737, 3.956, 15.095], [6.362, 1.598, 17.91], [8.602, 1.332, 16.715], [6.268, 3.604, 14.696], [4.116, 0.091, 15.868], [5.522, 2.164, 12.314], [0.292, 6.311, 16.95], [1.61, 2.678, 15.119], [9.762, 9.816, 15.244], [7.559, 9.846, 13.143], [1.068, 5.558, 19.159], [7.605, 0.748, 17.699], [5.083, 2.535, 10.848], [3.477, 7.433, 16.945], [7.934, 8.126, 19.705], [2.455, 9.625, 13.931], [6.992, 1.734, 12.125], [10.339, 2.44, 20.912], [3.78, 7.987, 15.508], [8.702, 4.981, 16.082], [4.766, 7.463, 17.791], [10.263, 3.444, 17.604], [0.252, 5.686, 11.4], [3.279, 3.628, 20.285], [7.281, 7.084, 16.841]]}, "structure_after_r2SCAN": {"cell_angstrom": [10.5, 10.5, 30.0], "elements": "O O O O O O Si Si O Si Si O Si Si O O O Si O O O O O Si O Si O O O O O O Si O O Si Si Si O Si O O O O Si O O O Si O O Si Si Si O Si O O O Si O Si O O O Si O O O Si O O O Hf O Hf O O Hf O O O O O Hf Hf O O O O O O Hf O Hf O O O O Hf O O O O O O Hf Hf Hf Hf O O Hf O O O Hf Hf O O O Hf O O O Hf Hf Hf O Hf O O O Hf Hf O O Hf O O O O O Hf O O O P O P Ba P Ba O O P O P O O O O O O O O O P O", "tags": "0100101101011100000011111000011001011101100101010000111000100011111111112112211222121222121121121111222111121211222221222121222221211211121121111111111111111111111111111", "positions_angstrom": [[6.141, 8.973, 7.322], [5.555, 4.466, 14.802], [9.391, 1.949, 9.081], [10.166, 5.298, 6.275], [0.753, 7.639, 9.834], [6.963, 2.756, 8.434], [8.372, 3.209, 9.186], [8.034, 0.609, 12.483], [1.742, 6.793, 5.503], [4.295, 8.69, 10.485], [8.683, 5.002, 6.882], [8.882, 0.319, 11.139], [9.614, 4.352, 11.694], [3.652, 9.208, 14.637], [5.403, 3.307, 6.476], [3.148, 7.397, 7.68], [1.824, 9.548, 8.004], [3.17, 6.574, 6.276], [3.683, 3.306, 8.454], [4.172, 9.455, 9.071], [4.266, 0.698, 12.427], [4.326, 2.277, 15.146], [8.803, 7.35, 11.162], [3.686, 3.224, 10.096], [4.414, 7.125, 10.158], [0.199, 6.823, 6.026], [8.494, 9.266, 6.598], [4.538, 7.1, 5.547], [6.724, 8.22, 5.026], [4.185, 4.663, 10.618], [1.885, 2.246, 13.67], [7.877, 6.436, 6.66], [0.592, 8.653, 8.592], [1.216, 0.498, 11.842], [10.077, 9.801, 9.075], [9.033, 0.41, 9.552], [-0.062, 7.227, 11.166], [6.201, 8.761, 12.796], [7.638, 0.006, 8.836], [7.651, 6.369, 11.831], [5.642, 9.06, 11.296], [3.407, 5.007, 6.527], [8.854, 4.558, 8.455], [6.73, 2.222, 14.612], [5.357, 8.448, 5.964], [8.507, 5.194, 12.619], [4.016, 9.436, 6.307], [1.651, 8.057, 16.798], [8.147, 7.855, 5.816], [7.968, 3.675, 6.196], [6.979, 1.038, 6.488], [7.304, 10.127, 7.309], [1.756, 9.497, 12.236], [5.188, 5.75, 9.953], [2.134, 5.712, 15.905], [4.506, 4.257, 7.443], [0.11, 7.644, 7.428], [5.345, 5.358, 8.356], [6.772, 7.233, 12.88], [3.329, 9.028, 7.755], [9.567, 7.525, 5.048], [6.842, 2.643, 6.824], [8.482, 3.676, 10.718], [5.13, 3.035, 12.863], [2.908, 8.954, 11.262], [6.425, 4.708, 16.245], [2.39, 2.716, 10.934], [0.077, 3.091, 12.016], [6.645, 5.814, 10.672], [1.39, 2.12, 12.104], [0.529, 8.345, 12.251], [8.905, 1.314, 13.576], [9.459, 2.638, 24.534], [0.694, 5.613, 20.354], [4.468, 8.731, 19.18], [9.457, 9.328, 23.008], [4.208, 8.21, 22.721], [5.562, 1.544, 20.281], [5.716, 7.634, 17.986], [4.207, 5.488, 22.522], [4.208, 2.959, 22.712], [5.956, 2.639, 24.531], [2.234, 4.029, 20.653], [7.707, 8.214, 22.716], [4.291, -0.02, 20.392], [5.957, 4.077, 23.002], [9.46, 5.444, 24.474], [9.455, 0.195, 24.485], [7.63, 2.134, 19.202], [0.707, 8.209, 22.717], [5.656, 3.739, 17.288], [2.691, 1.566, 20.819], [0.707, 6.736, 24.105], [3.121, 0.228, 18.494], [6.006, 3.228, 19.2], [7.708, 2.964, 22.72], [9.228, 7.912, 17.209], [6.091, -0.832, 20.945], [1.106, 2.217, 19.207], [3.704, 1.376, 16.971], [4.215, 0.238, 22.524], [7.708, 5.491, 22.519], [2.454, 7.884, 24.536], [7.66, -0.421, 18.583], [3.578, 2.894, 18.813], [0.296, 0.974, 15.253], [2.436, 8.582, 18.757], [0.708, 1.49, 24.11], [9.48, 3.082, 19.097], [4.207, 6.738, 24.108], [7.864, 4.541, 18.788], [9.419, 4.35, 20.913], [9.46, 4.075, 23.002], [2.458, 5.442, 24.478], [0.712, 5.486, 22.52], [9.456, 7.886, 24.532], [2.457, 9.323, 23.007], [9.137, 8.452, 19.043], [5.957, 5.445, 24.476], [5.958, 7.887, 24.534], [7.709, 0.243, 22.524], [0.695, 0.372, 20.411], [0.709, 2.956, 22.716], [5.048, 9.049, 13.851], [2.459, 2.636, 24.533], [2.458, 4.074, 23.003], [7.707, 6.741, 24.104], [4.209, 1.491, 24.106], [2.46, 0.194, 24.477], [7.59, 0.581, 20.501], [0.704, 0.236, 22.527], [1.874, 7.001, 19.714], [9.562, 6.845, 20.151], [5.958, 9.329, 23.009], [8.689, 2.326, 15.443], [9.278, -0.875, 20.828], [0.503, 9.502, 18.917], [7.708, 1.49, 24.111], [2.408, 9.522, 20.804], [6.316, 9.109, 16.773], [5.962, 0.196, 24.485], [2.054, 2.403, 16.214], [6.11, 4.456, 20.759], [7.801, 5.655, 20.397], [0.024, 3.367, 14.902], [5.78, 0.948, 17.459], [7.953, 0.412, 16.217], [5.434, 2.968, 14.441], [3.642, -0.259, 15.836], [5.205, 1.715, 11.958], [-0.414, 5.516, 16.522], [1.085, 2.248, 15.051], [9.867, 9.211, 15.142], [7.498, 9.689, 13.091], [0.276, 4.674, 18.712], [6.917, -0.046, 17.231], [4.909, 2.204, 10.508], [2.707, 7.008, 16.317], [7.136, 7.325, 19.34], [2.299, 9.476, 13.755], [6.709, 1.385, 11.88], [9.556, 1.541, 20.504], [3.502, 7.652, 15.129], [7.914, 4.223, 15.802], [3.695, 7.021, 17.534], [9.447, 2.5, 17.234], [0.155, 5.6, 11.342], [2.436, 2.725, 19.838], [6.312, 6.238, 16.686]]}, "run_times": ["melt and quench of 2 cells with the learned potential PET-MAD, 64 runs (169 atoms): 2,009 to 7,471 s each on 4 vCPUs (AMD EPYC, Intel Xeon).", "r²SCAN relaxation, 128 runs (169 atoms): 152 to 1,384 s each on 16 vCPUs (AMD EPYC, Intel Xeon).", "HSE06 single point, 4 runs (169 atoms): 619 to 763 s each on 16 vCPUs (AMD EPYC)."]}